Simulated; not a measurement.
{"formula": "Zr3Al", "space_group": "Pm-3m", "property": "the elastic constants, and the bulk, shear and Young's moduli", "method": {"name": "small strains, starting from the crystal as relaxed in BEEF-vdW", "program": "VASP 6.6.1", "run_in": "BEEF-vdW", "as_run": ["VASP strained the relaxed crystal, in BEEF-vdW."], "in_general": "The cell is strained slightly along each independent direction, its atoms are relaxed, and the elastic constants are read from the stresses, in the ground state's own method and magnetic order. The moduli are Hill's means for a dense polycrystal at 0 K. They say how a perfect crystal gives at first, and nothing of when it yields or breaks. Our DFT code, VASP or ABINIT gives the forces and stresses, and our own scripts fit the constants to them. Outside our DFT code they also relax the atoms, and they correct VASP's stress for its cutoff."}, "notes": ["VASP strained the relaxed crystal, in BEEF-vdW."], "structure": {"cell": {"a": 4.384}, "sites": [["Zr", "3c", 0, 0.5, 0.5], ["Al", "1a", 0, 0, 0]], "relaxed_in": "BEEF-vdW", "starting_structure": "a calculated one from the Materials Project"}, "values": {"bulk_modulus_in_GPa": 101, "shear_modulus_in_GPa": 57, "Young's_modulus_in_GPa": 143}, "notes_on_the_results": {"notes": ["Elastic constants in GPa (atoms relaxed under strains of about 2%): C₁₁ = 149, C₁₂ = 77.1, C₄₄ = 76.4.", "A polycrystal, by Hill's mean: bulk modulus 101 GPa, shear modulus 56.5 GPa, Young's modulus 143 GPa, Poisson's ratio 0.26."]}, "run_times": {"this_calculation": ["The learned potential PET-OMat, finite-difference Hessian to precondition DFT's relaxation, 2 runs (4 atoms): 1 s each on 4 vCPUs (AMD EPYC).", "VASP, BEEF-vdW relaxation in a fixed cell for the elastic constants, 2 runs (4 atoms, 17×17×17 k-mesh, 1 step): 2.5 to 3.6 min each on 16 vCPUs.", "Together these used 99 vCPU-minutes."]}}